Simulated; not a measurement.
{"formula": "NaVO3", "space_group": "C2/c", "property": "relaxed structure and ground state", "method": {"name": "r²SCAN+D4", "program": "dft", "in_general": "The crystal is relaxed with density functional theory in a plane-wave PAW code, using r²SCAN+D4, with spin. That is r²SCAN, a meta-GGA functional, with the D4 correction for dispersion forces. DFT starts from a learned potential's guess (PET-MAD or PET-OMat) where that lies near the starting structure, and from the starting structure too where the guess goes far. A few collinear magnetic orders are tried wherever a moment survives, and the relaxation keeps the starting symmetry unless such an order lowers it. All this is at 0 K, for perfectly ordered crystals, without zero-point energy, spin–orbit coupling or a Hubbard U. D4 adds an attraction between pairs of atoms, whose strength goes by their elements, their numbers of neighbours and their estimated charges, and a term for triples. For many elements the pairs' strength can change abruptly with the number of neighbours, which put steps of up to 40 meV per atom in the energies of their measured crystals as we scaled the cells. Such steps turned up with Be, Na, Mg, K, Ca, Cr, Mn, Fe, Co, Ni, Rb, Sr, Tc, Ru, Pd, In, Sn, Cs, Ba, Eu, Re, Os, Tl and Pb, though seldom with some of them. Smaller ones, of up to about 7 meV per atom, also turned up with some of the other elements, most often Mo and W.", "caveats": ["It was published in Cc, but has C2/c within 0.1 Å."]}, "notes": ["The dispersion term of r²SCAN+D4 can change abruptly with an atom's number of neighbours. As we scaled measured crystals' cells, this put steps of up to 18 meV per atom in the energies of some with Na. We didn't check this crystal or its elements' references for such a step. One could make its cell and energy wrong."], "structure": {"cell": {"a": 10.562, "b": 9.338, "c": 5.855, "beta": 109.39}, "sites": [["Na", "4e", 0, 0.0869, 0.25], ["Na", "4e", 0, 0.7138, 0.25], ["V", "8f", 0.2077, 0.4094, 0.235], ["O", "8f", 0.1272, 0.1009, 0.6647], ["O", "8f", 0.1438, 0.2492, 0.1717], ["O", "8f", 0.1466, 0.4934, 0.4549]], "relaxed_in": "r²SCAN+D4", "starting_structure": "a measured one from the Crystallography Open Database", "before_relaxation": {"space_group": "Cc", "cell": {"a": 10.494, "b": 9.434, "c": 5.863, "beta": 108.8}, "sites": [["Na", "4a", 0, 0.088, 0], ["Na", "4a", 0, 0.295, 0.5], ["V", "4a", 0.2076, 0.4102, 0.9887], ["V", "4a", 0.2925, 0.0897, 0.5109], ["O", "4a", 0.127, 0.099, 0.414], ["O", "4a", 0.143, 0.252, 0.933], ["O", "4a", 0.147, 0.494, 0.213], ["O", "4a", 0.352, 0.008, 0.292], ["O", "4a", 0.356, 0.247, 0.574], ["O", "4a", 0.373, 0.399, 0.085]]}}, "values": {"volume_Å3_per_atom": 13.62, "density_g_per_cm3": 2.97, "formation_energy_eV_per_atom": -2.527, "band_gap_eV": 3.61, "least_direct_gap_eV": 3.64, "magnetic_order": "none"}, "measured": ["Measured at an unlisted temperature, in space group Cc: a = 10.494 Å, b = 9.434 Å, c = 5.863 Å and β = 108.80° (Ferroelectrics 9, 49, 1975; COD 1536810). The relaxed volume is 0.9% smaller. The relaxed crystal is more symmetric than the measured one: its cell's shape differs by strains of up to 1.1%, and its atoms are displaced by up to 0.08 Å."], "notes_on_the_results": {"notes": ["Relaxed NaVO₃: space group C2/c, 20 atoms in the primitive cell, 13.62 Å³ per atom, 2.97 g/cm³", "The crystal began in space group Cc with 20 atoms in the primitive cell, and ended within 0.03 Å of this higher symmetry.", "Neighbours: Na1 has 6 O (2 at 2.30 and 4 at 2.36 Å) [NaO₆ octahedron, angles 84 to 97°]. Na2 has 6 O (2 at 2.34, 2 at 2.46 and 2 at 2.62 Å). V has 4 O (1 at 1.63, 1 at 1.65 and 2 at 1.80 Å) [VO₄ tetrahedron, uneven bonds, angles 105 to 112°]. O1 has 1 V at 1.65 Å and 3 Na (1 at 2.34 and 2 at 2.36 Å). O2 has 1 V at 1.63 Å and 2 Na at 2.30 and 2.46 Å. O3 has 2 V at 1.80 Å (140° apart) and 1 Na at 2.62 Å. The shortest Na–V distance is 3.17 Å, Na–Na 3.35 Å and V–V 3.38 Å.", "DFT ends in this structure both from the starting structure and from a learned potential's guess.", "Formation energy: −2.527 eV per atom, from bcc Na (space group Im-3m), bcc V (space group Im-3m) and O₂ molecules.", "Magnetism: no moments survive from a start with parallel spins.", "Band gap (r²SCAN+D4): 3.61 eV, indirect, from Γ to a point near k = (0.63, 0, −0.19). The least direct gap is 3.64 eV, at a point near k = (0.19, 0, −0.23). Here k is in the reciprocal axes of the conventional cell."]}, "run_times": {"this_calculation": ["r²SCAN+D4 single point, 2 runs (20 atoms, 36 k-points, spin-polarised): 19 s each on 4 vCPUs (AMD EPYC).", "r²SCAN+D4 single point (20 atoms, 144 k-points): 9 s on 16 vCPUs (AMD EPYC).", "r²SCAN+D4 relaxation, 2 runs (20 atoms): 9 s (30 k-points, 5 steps) and 16 s (36 k-points, 9 steps) on 16 vCPUs (AMD EPYC).", "r²SCAN+D4 single point with band energies, 3 runs (20 atoms, 36 k-points): from 5 s (bands at 33 k-points) to 10 s (bands at 34 k-points) on 16 vCPUs, summing to 22 s.", "Together these used 17 vCPU-minutes."]}}